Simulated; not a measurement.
{"formula": "ZrTaSn", "space_group": "I4/mmm", "property": "optical response and colour of a metal", "method": {"name": "r²SCAN", "program": "dft", "known_error": "In our tests on 21 metals, its reflectance near 633 nm missed the measured one by 4 percentage points in the median, but by 19 to 28 in copper, TiN and AuAl₂, and in an earlier test by 38 in VN."}, "notes": ["The spectrum is that of independent particles, without local fields or spin–orbit coupling. The free electrons' damping isn't calculated, but taken as 0.1 eV. The transitions between bands are smeared by 0.1 eV, and their lifetimes, which would smooth peaks and dips, are left out.", "A reflectance is a flat surface's at normal incidence, and the colour is that of its mirror reflection in daylight. They and ε are means over polarisations. The film is free-standing and has that mean ε, and the sunlight is AM1.5G. The sphere is far smaller than the wavelength, and a value for a range is a mean over photon energy.", "The lowest plasmon is taken as the first energy at which ε₁ rises through zero with an ε₂ under 2, or under 5 if that zero is sharp. The strongest peak of energy loss can lie far higher. Over 8 eV ε₁ often grazes zero, so the plasmon can be many eV wide, and another zero could have counted. Its energy hasn't been tested against measurement."], "structure": {"cell": {"a": 4.052, "c": 15.465}, "sites": [["Zr", "4e", 0, 0, 0.1713], ["Ta", "4c", 0, 0.5, 0], ["Sn", "4e", 0, 0, 0.3631]], "relaxed_in": "r²SCAN", "starting_structure": "a guess, made by putting other elements into a known structure and scaling its cell"}, "values": {"unscreened_plasma_energy_of_free_electrons_eV": 3.76, "least_unscreened_plasma_energy_over_polarisations_eV": 3.42, "polarisation_of_plasmon_and_onset": "across c", "lowest_plasmon_eV": 16.93, "interband_onset_eV": null, "reflectance_percent": {"450 nm": 48, "550 nm": 50, "633 nm": 55, "650 nm": 55}, "permittivity_at_633_nm": {"ε1": -0.34, "ε2": 21}, "interband_ε2": {"0.5 eV": 42, "0.75 eV": 39, "1 eV": 31, "1.25 eV": 26, "1.5 eV": 25, "2 eV": 20, "3 eV": 14, "5 eV": 11}, "plasmonic_quality_−ε1/ε2_at_633_nm": 0.02, "colour_CIELAB": {"L*": 76, "a*": 3, "b*": 2, "C*": 4}, "sunlight_absorbed_by_an_opaque_piece_percent": 45, "daylight_through_a_10_nm_film_percent": 25, "width_of_hyperbolic_range_eV": 0.0, "absorption_of_a_small_sphere_in_water_um2_per_um3": {"400 to 700 nm": 15, "700 to 1350 nm": 5.1}, "mean_interband_ε2_from_800_to_2500_nm": 32}, "ground_state": {"method": "r²SCAN", "program": "dft", "energy_above_hull_meV_per_atom": 23, "magnetic_order": "none"}, "notes_on_the_results": {"notes": ["The free electrons' plasma energy is 3.76 eV (3.9 across c and 3.4 along c). The plasmon is given for light polarised across c, where the crystal conducts best. That polarisation's ε₁ first rises through zero at 1.24 eV, but with an ε₂ of 27 that is too damped to count as a plasmon. The lowest zero that is sharp, or has little loss, is the plasmon at 16.93 eV.", "Up to 8 eV, the mean ε₂ of the transitions between bands has a local peak of 11 at 6.1 eV. For light polarised across c, the ε₂ of the transitions between bands is already over 1 at 0.3 eV, the lowest energy that is looked at, so no onset is given. A clear window, in which it stays under 1 just above the plasmon, is looked for only where the plasmon lies under 5 eV.", "At 633 nm, by axis, ε is −1.6 + 20i across c and 2.3 + 22i along c.", "The absorption of a small sphere of it in water has no strong, clear peak between 0.5 and 5 eV, but rises to 43 μm² per μm³ by 5 eV. The sphere's plasmon needs ε₁ near −3.5 and a small ε₂.", "From 2.46 eV to 3.55 eV, ε₁ is negative for one polarisation and positive for another, and that is the widest of several such stretches. But to count as hyperbolic it has to be larger in size than ε₂ in both, and no such range is 0.05 eV wide. Within that stretch it comes nearest at 2.64 eV, where ε is 2.0 + 16i across c and −1.6 + 16i along c."]}, "run_times": {"this_property": ["r²SCAN single point with independent-particle optics (6 atoms, 512 k-points, 97 bands, k·p interpolation between the k-points): 63 s on 4 vCPUs (AMD EPYC)."]}}